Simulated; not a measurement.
{"formula": "Sr9Sn3O2", "space_group": "P-3m1", "property": "Bader charges", "method": {"name": "r²SCAN, with Bader's analysis of the density", "program": "our DFT code", "known_error": "In our tests on over 100 crystals, our DFT code's and VASP's mean charges of an element differed by 0.01 e in the median, and by about 0.3 e at most, in perchlorates, where our DFT code's match a calculation with all the electrons."}, "notes": ["Sites are numbered by element in the order of the structure's list, and are given only where an element's atoms differ by 0.05 e or more.", "A Bader charge is not an oxidation state: in a salt it's usually smaller, and in an alloy it also counts how the atoms share the space.", "Our own script averages the atoms' charges, and gives any maximum of the density on a bond between two like atoms of a non-metal or metalloid to those atoms.", "The values leave out spin–orbit coupling.", "The remaining notes are on the crystal's structure and ground state.", "The ground state's two gaps alone don't show whether spin–orbit coupling has inverted the bands."], "caution": "The crystal's structure or ground state is in some doubt; see the notes after the results.", "structure": {"cell": {"a": 7.385, "c": 9.053}, "sites": [["Sr", "3e", 0.5, 0, 0], ["Sr", "6i", 0.1709, 0.8291, 0.327], ["Sn", "1a", 0, 0, 0], ["Sn", "2d", "1/3", "2/3", 0.6682], ["O", "2d", "1/3", "2/3", 0.1629]], "relaxed_in": "r²SCAN", "starting_structure": "a calculated one from the Alexandria database"}, "values": {"mean_charges_e": {"Sr": 1.28, "Sn": -2.51, "O": -1.56}, "charges_of_unlike_sites_e": {"Sr1": 1.35, "Sr2": 1.25}, "mean_basin_volumes_Å3": {"Sr": 22.0, "Sn": 61.2, "O": 17.0}, "electrons_outside_the_atoms_per_formula_unit": 0.9}, "ground_state": {"method": "r²SCAN", "program": "our DFT code", "energy_above_hull_meV_per_atom": 49, "magnetic_order": "none"}, "notes_on_the_results": {"notes": ["The density has maxima away from the nuclei, whose 0.90 electrons per formula unit belong to no atom.", "The basins leave out 3% of the cell, where the density is under 0.001 electrons per bohr³ or belongs to no atom.", "The remaining notes are on the crystal's structure and ground state.", "In r²SCAN, a gap as narrow as this crystal's is often half the real one, or less."]}, "run_times": {"this_property": ["Our DFT code, r²SCAN single point with Bader charges (14 atoms, 100 k-points): 19 s on 4 vCPUs (AMD EPYC)."]}}